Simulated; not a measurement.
{"formula": "BaMg2(AsO4)2", "space_group": "R-3", "property": "band gap", "method": {"name": "HSE06, without phonons or spin–orbit coupling, but for the values that name the coupling", "program": "dft"}, "structure": {"cell": {"a": 5.004, "c": 23.409}, "sites": [["Ba", "3a", 0, 0, 0], ["Mg", "6c", 0, 0, 0.1702], ["As", "6c", 0, 0, 0.4262], ["O", "6c", 0, 0, 0.3553], ["O", "18f", 0.0047, 0.3499, 0.2171]], "relaxed_in": "r²SCAN", "starting_structure": "a calculated one, made by putting other elements into a structure from the Materials Project or the Crystallography Open Database and relaxing it with the learned potential PET-OMat"}, "values": {"band_gap_eV": 5.76, "gap_type": "direct", "valence_top_at": "Γ", "conduction_bottom_at": "Γ", "least_direct_gap_eV": 5.76, "band_gap_with_spin_orbit_eV": 5.74}, "ground_state": {"method": "r²SCAN", "program": "dft", "energy_above_hull_meV_per_atom": 0, "band_gap_eV": 4.58, "magnetic_order": "none"}, "notes_on_the_results": {"notes": ["The gap with spin–orbit coupling is HSE06's, less the 0.02 eV that the coupling takes from the gap in r²SCAN on this structure."], "on_the_method": {"known_error": "In our tests on crystals other than halides to which it gave 4 to 6 eV, HSE06 missed 14 measured band gaps by 0.4 eV on average, nearly always too narrow, and 28 edges of absorption by as much, either way."}}, "run_times": {"this_property": ["HSE06 single point (13 atoms, 32 k-points): 9 s on 16 vCPUs (AMD EPYC).", "r²SCAN+SOC single point with band energies (13 atoms, 64 k-points, with a search for the band edges over many further k-points): 13 s on 16 vCPUs (AMD EPYC).", "Together these used 5.9 vCPU-minutes.", "Of these, the runs added for a study of the band edges with spin–orbit coupling (methods run: r²SCAN+SOC) used 3.5 vCPU-minutes.", "A calculation may also rest on runs that weren't added for it."]}}